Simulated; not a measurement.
{"property": "formation energy and charge levels of a defect in a 2D semiconductor or insulator", "host": "monolayer WS₂ (2H) under 2% biaxial tension", "formula": "WS2", "defect": "Si on a site of S", "symbol": "Si_S", "series": ["Atoms on a site of S, in monolayer WS₂ under 2% biaxial tension, with what is put in changing", "Si_S in monolayer WS₂, with the biaxial strain changing"], "method": "Plane-wave PAW DFT in our DFT code, on a free-standing monolayer that repeats only in its plane, with no symmetry and no vibrations. r²SCAN+rVV10 made 66 rough relaxations in a cell of 48 sites at one k-point, from different sites, remade bonds, random moves and net spins, and from the lowest neutral shapes among 120 relaxations in a learned potential. The search had no starts from the learned potential PET-MAD. In 3,051 other cases its starts gave a neutral form over 0.1 eV (4% of a typical gap) below the other first starts' in 1.0%, and such a form of another defect in 2.4%. That test covered only neutral states. r²SCAN+rVV10 relaxed the lowest few at each charge in the main cell of 108 sites at Γ, and HSE06, which has no dispersion here, relaxed the lowest few of those, and each charge's shape at the next. r²SCAN+rVV10 also tried HSE06's lowest. rev-vdW-DF2 relaxed only r²SCAN+rVV10's lowest, or failing that HSE06's. Each of these three functionals has its own lattice, which is strained and held. Forces were brought under 0.025 eV/Å. The charges from −2 to +2 were tried. The screened hybrid is a single point on HSE06's structure. It is r²SCAN with a share of exact exchange that follows the sheet's calculated screening, from 6% at short range to 100% at long range. Spin–orbit coupling is only in the values that name it, which are single points with any moment along the normal. Each listed charge's lowest state in the main cell was tested by our DFT code's search for lower electronic states. A charged cell is corrected to a lone defect by our own form of the dielectric-slab correction (after Komsa and others, Phys. Rev. X 4, 031044), with r²SCAN+rVV10's static polarisabilities and the far atoms' potentials.", "lab_check_and_known_error": "This kind missed its lab check for levels, sites and ionisation energies, and passed it for the type of doping. The levels were measured by tunnelling in Mo and W dichalcogenides on substrates, while these sheets are free, and are themselves uncertain by 0.1 to 0.35 eV. With spin–orbit shifts added, HSE06's one-electron levels missed 21 measured depths by 0.30 eV on average (14% of the gap, against a mark of 10%), mostly by being shallower, and ordered 87% of clearly different pairs rightly. Its charge transition levels missed 12 by 0.29 eV (15%), the screened hybrid's by 0.27 (14%), and both ordered only 55% rightly. HSE06 had the measured type of doping in 24 of 26 cases, and the site, shape or spin in 10 of 14, some of them measured on thicker crystals, and two hosts' ionisation energies missed by 3% on average. Before doubtful measurements were set aside those were 25 of 29, 10 of 15 and, for three hosts, 6%. No formation energy was checked against a measurement. In r²SCAN+rVV10, and mostly in Mo and W dichalcogenides, a cell about twice as large moved formation energies and levels by 0.02 eV on average (under 1% of the mean energy or gap), though a shallow carrier's can move by 0.2. In that functional VASP repeated 49 formation energies to 0.02 eV on average (0.7% of their mean size), and 99 levels to under 0.01 eV (0.3% of the gap). In 59 cases from across this kind, a search with three times the starts found an HSE06 state that was over 0.1 eV lower (4% of a typical gap) at 10 of 195 charges, by up to 0.85 eV, though at none in a Mo or W dichalcogenide.", "definitions": "A defect counts as named while its guests stay near their sites and no other atom leaves its own by most of a bond. Other defects of the same atoms, such as swaps, weren't searched in full. Charge transition levels are thermodynamic, between the lowest shapes and spins found at each charge, and include the weakly screened energy of charging a sheet in vacuum. Of the band gaps, only the screened hybrid's and G₀W₀'s have that energy too, so a level just beyond another method's edge (a negative depth) can be inside a free sheet's gap. The screened hybrid's depths can be a few tenths of an eV too large, as its gap is mostly wider than G₀W₀'s and lacks spin–orbit coupling. A substrate or a dielectric would narrow the gap, and make donors and acceptors shallower. A carrier spreads over the cell if its mean weight on the outer half of the atoms is over 60% of that on all. A charge that is only such a carrier isn't counted, and a method that doesn't hold a charge has no value for its levels. A defect that is positive at mid-gap acts as a donor, and one that is negative as an acceptor, while a neutral one may still be a deep trap. There two charges are given where a level lies within 0.1 eV, and a neutral defect's spread carrier counts as given up. The screening length is 2π times the in-plane polarisability. One-electron levels are Kohn–Sham eigenvalues above that method's valence band, aligned by the far atoms with no charge correction. They're among the ten bands on either side of the last filled one, less those that spread over the cell. Without spin or spin–orbit coupling each holds two electrons. HSE06's solid reservoirs have r²SCAN+rVV10's cells, which are scaled to its own minimum unless they hold layers, chains or molecules. In a limit that is rich in one of the host's elements, the monolayer sets the other's, and no further compound is considered. A method in which the monolayer is unstable against its elements has no such limits. Heights count from the bent sheet, and nearest atoms are in Å from the defect's middle, with z along the normal. Moments are Hirshfeld's. A small v is a vacancy.", "notes": ["At the charge +2, r²SCAN+rVV10 didn't hold a further hole at the defect.", "At the charge +1, HSE06 didn't hold a further hole at the defect.", "In r²SCAN+rVV10 the level to the charge -2 lies well inside the conduction band, and isn't listed."], "host_values": {"lattice_constants_Å": {"HSE06": [3.222], "r²SCAN+rVV10": [3.233], "rev-vdW-DF2": [3.237]}, "bonds_in_HSE06_Å": {"W–S": [2.41]}, "band_gap_eV": {"HSE06": 1.87, "screened hybrid": 2.42, "r²SCAN+rVV10": 1.47, "rev-vdW-DF2": 1.45, "r²SCAN+rVV10 with spin–orbit coupling": 1.43}, "valence_band_from_the_vacuum_eV": {"HSE06": -6.02, "screened hybrid": -6.32, "r²SCAN+rVV10": -5.82, "rev-vdW-DF2": -5.87, "r²SCAN+rVV10 with spin–orbit coupling": -5.79}, "static_screening_length_in_r²SCAN+rVV10_Å": 39.2, "formation_energy_eV_per_formula_unit": {"HSE06": -2.7, "r²SCAN+rVV10": -2.51, "rev-vdW-DF2": -2.45}}, "formation_energy_when_neutral_eV": {"from diamond-structure Si and α-S": {"HSE06": 3.71, "r²SCAN+rVV10": 3.75, "rev-vdW-DF2": 3.55}, "on the two limits": "They are lower bounds, since a guest's own compounds with the host's elements may form first, which can raise them by several eV.", "W-rich, with Si from diamond-structure Si": {"HSE06": 2.36, "r²SCAN+rVV10": 2.49, "rev-vdW-DF2": 2.33}, "S-rich, with Si from diamond-structure Si": {"HSE06": 3.71, "r²SCAN+rVV10": 3.75, "rev-vdW-DF2": 3.55}}, "charge_with_the_Fermi_level_at_mid_gap": {"HSE06": "0 or -1", "screened hybrid": "0 or -1", "r²SCAN+rVV10": "0 or -1", "rev-vdW-DF2": "0"}, "charges_stable_within_the_gap": {"HSE06": [0, -1], "screened hybrid": [0, -1]}, "charge_transition_levels": [{"transition": "(0/-1)", "from_the_vacuum_eV": {"HSE06": -5.01, "screened hybrid": -5.09, "r²SCAN+rVV10": -5.05, "rev-vdW-DF2": -5.02, "r²SCAN+rVV10 with spin–orbit coupling": -5.04}, "above_the_valence_band_eV": {"HSE06": 1.01, "screened hybrid": 1.23, "r²SCAN+rVV10": 0.76, "rev-vdW-DF2": 0.85, "r²SCAN+rVV10 with spin–orbit coupling": 0.75}, "below_the_conduction_band_eV": {"HSE06": 0.86, "screened hybrid": 1.19, "r²SCAN+rVV10": 0.71, "rev-vdW-DF2": 0.6, "r²SCAN+rVV10 with spin–orbit coupling": 0.68}}], "agreement_of_the_methods": "HSE06, r²SCAN+rVV10 and rev-vdW-DF2 agree on the sign of the formation energy from the elements, and span 0.20 eV, or 5% of the largest. HSE06, screened hybrid, r²SCAN+rVV10 and rev-vdW-DF2 agree on its charge at mid-gap, though a level lies close to there. From the vacuum, the 4 functionals' (0/-1) levels span 0.08 eV, or 4% of HSE06's gap.", "states": [{"charge": 0, "method": "HSE06", "net_spin_μB": 0, "structure": "One Si lies 0.33 Å inwards from a site of S, with 3 W at 2.39 Å and 1 S at 2.56 Å.", "Bader_charges_e": ["Si +0.42"], "one_electron_levels_in_the_gap_eV": {"HSE06": ["1.55: empty, 48% on Si, 28% on W, 24% on S"], "r²SCAN+rVV10 with spin–orbit coupling": ["1.05 (×2): empty"]}, "nearest_atoms": ["Si 0.00 0.00 1.22", "W 1.78 1.03 0.00", "W 0.00 -2.05 0.00", "W -1.78 1.03 0.00", "S 0.00 0.00 -1.33", "S -1.65 2.84 1.55", "S -3.28 0.01 1.55", "S 1.64 -2.85 1.55", "S 3.28 0.00 1.55", "S 1.65 2.84 1.55", "S -1.64 -2.85 1.55"], "next_states_found": [{"higher_by_eV": {"HSE06": 0.37}, "net_spin_μB": 2, "structure": "One Si lies 0.07 Å outwards and 0.08 Å sideways from a site of S, with 3 W at 2.45, 2.52 and 2.55 Å."}]}, {"charge": -1, "method": "HSE06", "net_spin_μB": 1, "structure": "One Si lies on a site of S, with 3 W at 2.47 Å.", "largest_moments_μB": ["Si 0.62", "W 0.06", "W 0.06", "W 0.06"], "Bader_charges_e": ["Si +0.19"], "one_electron_levels_in_the_gap_eV": {"HSE06": ["0.02 (×2): up, filled, 65% on W, 28% on S, 7% on Si", "0.17: up, filled, 49% on W, 29% on S, 22% on Si", "0.07 (×2): down, filled, 63% on W, 27% on S, 10% on Si"], "r²SCAN+rVV10 with spin–orbit coupling": ["0.19 (×2): filled"]}, "charge_correction_eV": 0.75, "nearest_atoms": ["Si 0.00 0.00 1.55", "W 0.00 -1.91 -0.02", "W -1.66 0.96 -0.02", "W 1.66 0.96 -0.02", "S 0.00 0.00 -1.50", "S -1.62 2.80 1.53", "S 1.61 -2.80 1.53", "S 3.23 0.00 1.53", "S 1.61 2.80 1.53", "S -3.23 0.00 1.53", "S -1.62 -2.80 1.53"]}], "lowest_neutral_shapes_of_the_search": [{"method": "r²SCAN+rVV10, roughly, in the small cell", "above_the_lowest_eV": 0.0, "net_spin_μB": 0, "structure": "One Si lies 0.32 Å inwards from a site of S, with 3 W at 2.39 Å and 1 S at 2.58 Å."}, {"method": "r²SCAN+rVV10, roughly, in the small cell", "above_the_lowest_eV": 0.27, "net_spin_μB": 2, "structure": "One Si lies 0.06 Å outwards and 0.08 Å sideways from a site of S, with 3 W at 2.45, 2.49 and 2.55 Å."}], "run_times": ["r²SCAN+rVV10 single point in our DFT code (48 atoms): 14 s on 4 vCPUs (AMD EPYC).", "r²SCAN+rVV10 rough relaxations of the search, up to eight in turn, in our DFT code, 18 runs (48 atoms): 43 to 881 s each on 4 vCPUs (AMD EPYC 9755).", "relaxations with a learned potential, and not DFT (48 atoms): 6 s on one shared H100.", "r²SCAN+rVV10 single point in our DFT code, 4 runs (108 atoms): 24 to 119 s each on 16 vCPUs (AMD EPYC, AMD EPYC 9755, Intel Xeon 6975P-C).", "r²SCAN+rVV10 relaxation in our DFT code, 10 runs (108 atoms): 60 to 273 s each on 16 vCPUs (AMD EPYC 9755, Intel Xeon Platinum 8488C).", "HSE06 single point in our DFT code (108 atoms): 12 s on one H200.", "HSE06 relaxation in our DFT code, 6 runs (108 atoms): 13 to 22 s each on one H100.", "HSE06 search for a lower electronic state in our DFT code, 2 runs (108 atoms): 34 to 41 s each on one H100.", "r²SCAN+rVV10 search for a lower electronic state in our DFT code, 2 runs (108 atoms): 273 to 391 s each on 16 vCPUs (AMD EPYC 9755).", "screened hybrid single point in our DFT code (108 atoms): 218 s on 32 vCPUs (AMD EPYC).", "screened hybrid single point with a search for a lower electronic state in our DFT code, 2 runs (108 atoms): 30 to 72 s each on one H100.", "rev-vdW-DF2 single point in our DFT code (108 atoms): 20 s on 16 vCPUs (AMD EPYC).", "rev-vdW-DF2 relaxation with a search for a lower electronic state in our DFT code, 2 runs (108 atoms): 64 to 201 s each on 16 vCPUs (Intel Xeon 6975P-C, Intel Xeon Platinum 8375C).", "r²SCAN+rVV10 spin–orbit single point in our DFT code (108 atoms): 127 s on 32 vCPUs (Intel Xeon).", "r²SCAN+rVV10 spin–orbit single point with a search for a lower electronic state in our DFT code, 2 runs (108 atoms): 18 to 25 s each on one H100."]}